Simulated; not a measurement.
{"material": "amorphous La₂Hf₂O₇", "defect": "Co in place of Hf", "method": "These results are calculated by density functional theory, in the hybrid HSE06 unless a key names another functional. The film is modelled by 6 periodic cells, with no surface, which were chosen from 8 for a low energy and a wide gap. First the learned potential PET-MAD-S 1.6 quenched them from the melt at about 80 K/ps, with springs to keep hot anions from pairing. r²SCAN then aged each by keeping whichever of over 100 local disturbances lowered it, and r²SCAN+rVV10 relaxed it to zero stress. Plain r²SCAN then relaxed its atoms once more. Each site is a random Hf atom of a cell. The film only relaxes about the defect, and isn't melted or annealed with it, so an impurity that was there during growth may be bonded otherwise. Our plane-wave PAW DFT code relaxed each charge at fixed volume and spin, first in r²SCAN (500 eV) from distorted starts and from the neighbouring charges' structures, and then in HSE06 (450 eV) from the best of those, and at some sites also from the bond that two holes make in the cell with nothing added, at Γ. Spin–orbit coupling and zero-point motion are left out. Charged cells have Kumagai and Oba's correction, and vertical levels that of Gake et al., both in our own code, with the film's dielectric constants from perturbation theory in r²SCAN, at Γ in one to three of its cells. A carrier that is trapped away from the defect gets a point charge of its own, even in a neutral cell. Where such a neutral has one pair and no spin, the defect's point charge is shifted by the dipole of the ions' moves. With a distant carrier the correction is rough, and can be off by more than the error stated below.", "known_error": "In our tests, mostly on vacancies, H and main-group guests in oxides and nitrides, a site's thermodynamic level in HSE06 moved by 0.05 eV in VASP at the same structures (root mean square), by 0.2 in a cell four times as large, and by 0.2 with 60% more starts, which moved a mean of six sites by 0.1. Most hardly moved, and a few by 1 eV or more. Those starts moved HSE06's vertical levels by 0.4 eV, and formation energies in both HSE06 and r²SCAN by 0.2, apart from two sites in Si₃N₄. Where we compared them, HSE06's gaps of such cells lay from about 1.5 eV under measured ones (SiO₂ and AlN) to about 1 over (Nb₂O₅), so whether a level near an edge is in a real film's gap isn't settled.", "check_against_measurements": "In HSE06, eleven vertical levels in amorphous oxides were 0.9 eV from measured absorption, photoemission and detrapping energies (root mean square), which misses our bar of 0.6, though an absorption also has the attraction that these leave out. The error in a change was 1.2 eV, against 2.1 for predicting none. HSE06's thermodynamic levels in two silicate glasses failed against redox potentials in melts: under 80% of pairs were in order, and changes were worse than predicting none. A melt compensates each charge and these cells don't, and the errors follow the defect's charge, by about 1 eV for each unit.", "definitions": "A level is the Fermi level at which two relaxed charges are equal in energy, whatever barrier lies between them. A vertical level keeps the atoms of its first charge, and has no attraction between electron and hole. Each method's edges are its own highest filled and lowest empty levels of the same cell with nothing added. They can be tail states, and they and the film's own traps can lie on the miscoordinated atoms that a fast quench leaves. U is the level at which a charge gains an electron less that at which it loses one. It is given only at sites where every carrier is on or beside the defect, and the spin on the Co changes in both steps with no bond between anions made or broken, so its mean needn't be the difference of the mean levels. A carrier counts as spread if under about half of it lies in a sphere of 15 atoms' volume. So small a cell can't hold a shallow, hydrogen-like state. A state with no unpaired electron is spin-restricted. Each method has its own state of each charge, which is the lowest that it found before any correction, except that one with a spread carrier has to be 0.7 eV lower to count, and one with a carrier trapped elsewhere 0.5 eV. Charges that weren't tried can be lower, as the film itself can trap further carriers. A bond is any contact within 0.45 Å of the covalent radii's sum that no third atom bridges at over 80°. But two cations, or two anions, that have two N or O neighbours in common count as bonded only if they share a filled orbital near the gap. Formation energies have the Fermi level at the method's own valence edge, and exchange atoms with fcc Co and hcp Hf. They leave out what the glass itself gained, where undoing the defect shows a gain. If the Co held all the change, its formal valence would be the charge plus 4. An atom's spin or share is that in its Voronoi cell. Where a state lists contacts between the film's cations, two that have an N or O neighbour in common appear only if they share a filled orbital near the gap. A real bond can be missing from that list.", "charges_tried": ["+1", "0", "−1", "−2", "−3"], "site": "3 of 6", "place_angstrom": [8.63, 0.11, 5.78], "bonds_of_the_Hf_that_was_there_in_r2scan": "O at 2.03, O at 2.05, O at 2.08, O at 2.10, O at 2.12, O at 2.21 Å", "the_host_cells_atoms_by_number_of_bonds_in_r2scan": {"Hf": {"5": 3, "6": 16, "7": 1}, "La": {"5": 1, "6": 3, "7": 7, "8": 8, "9": 1}, "O": {"3": 20, "4": 47, "5": 3}}, "structure_before_relaxing_made_from_the_r2scan_host": {"lattice_angstrom": [[11.878, 0.213, 0.035], [0.215, 11.761, 0.107], [0.031, 0.102, 11.601]], "positions_angstrom": {"Hf1": [8.32, 0.22, 1.72], "Hf2": [8.9, 5.42, 9.93], "Hf3": [9.6, 3.2, 1.26], "Hf4": [8.86, 8.99, 3.37], "Hf5": [3.09, 10.81, 6.84], "Hf6": [11.25, 7.83, 5.2], "Hf7": [8.34, 3.37, 7.38], "Hf8": [8.2, 1.29, 10.08], "Hf9": [3.01, 11.13, 1.53], "Hf10": [10.87, 5.51, 7.36], "Hf11": [6.69, 7.65, 9.82], "Hf12": [4.72, 1.98, 1.8], "Hf13": [6.96, 2.97, 3.93], "Hf14": [0.87, 2.73, 1.65], "Hf15": [2.46, 3.64, 7.59], "Hf16": [12.36, 8.85, 8.2], "Hf17": [5.81, 8.55, 2.03], "Hf18": [3.46, 4.99, 1.31], "Hf19": [4.3, 4.86, 4.51], "La20": [11.92, 11.23, 11.11], "La21": [5.7, 1.19, 7.35], "La22": [5.98, 11.13, 4.28], "La23": [7.05, 5.65, 1.49], "La24": [11.6, 6.52, 1.8], "La25": [3.09, 8.28, 11.35], "La26": [5.18, 4.05, 9.68], "La27": [0.02, 12.08, 7.2], "La28": [9.1, 9.24, 11.42], "La29": [11.3, 2.83, 9.51], "La30": [7.27, 6.34, 5.54], "La31": [2.79, 1.07, 9.82], "La32": [2.66, 8.25, 4.17], "La33": [1.42, 5.57, 10.1], "La34": [-1.32, 3.19, 4.52], "La35": [8.71, 8.99, 7.62], "La36": [4.11, 7.35, 7.68], "La37": [5.72, 10.82, 10.55], "La38": [2.62, 1.7, 4.64], "La39": [11.44, -0.19, 3.33], "O40": [7.03, 1.4, 5.2], "O41": [1.76, 3.27, 9.64], "O42": [10.84, 7.6, 7.4], "O43": [2.39, 10.52, -0.37], "O44": [8.33, 1.93, 0.34], "O45": [7.36, 10.03, 2.22], "O46": [9.73, 1.57, 2.54], "O47": [10.02, 0.65, 9.77], "O48": [0.94, 5.0, 7.61], "O49": [10.21, 10.87, 1.39], "O50": [0.65, 0.71, 9.46], "O51": [1.02, 7.27, 0.22], "O52": [3.57, 5.73, 11.05], "O53": [6.6, 7.38, 7.77], "O54": [8.24, 3.83, 5.38], "O55": [6.61, 1.35, 2.47], "O56": [8.28, 1.33, 7.6], "O57": [9.63, 7.95, 1.83], "O58": [4.84, 8.41, 9.79], "O59": [9.13, 5.0, 0.32], "O60": [3.68, 9.11, 6.22], "O61": [1.93, 9.9, 2.62], "O62": [4.82, 9.22, 3.61], "O63": [3.64, 5.18, 8.39], "O64": [3.09, 3.83, 5.69], "O65": [1.45, 10.37, 8.0], "O66": [6.83, 5.65, 10.36], "O67": [10.8, 9.4, 4.0], "O68": [7.43, 9.58, 9.54], "O69": [8.7, 3.3, 9.53], "O70": [5.19, 3.88, 1.0], "O71": [4.59, 9.8, 0.91], "O72": [10.36, 1.11, 5.24], "O73": [10.9, 5.29, 9.55], "O74": [10.77, 5.75, 5.37], "O75": [11.31, 2.68, 0.22], "O76": [8.23, 3.85, 2.61], "O77": [10.13, 10.65, 6.89], "O78": [1.21, 0.68, 1.27], "O79": [7.32, 10.61, 6.35], "O80": [3.87, 0.41, 2.86], "O81": [4.89, 2.86, 3.86], "O82": [4.78, 6.4, 5.62], "O83": [0.61, 7.05, 3.71], "O84": [8.97, 8.03, 5.23], "O85": [11.13, 9.45, 9.7], "O86": [3.12, 5.68, 3.22], "O87": [3.99, 2.48, 8.36], "O88": [1.44, 4.62, 0.89], "O89": [6.41, 3.6, 7.66], "O90": [7.94, 11.42, 11.49], "O91": [1.64, 11.42, 5.45], "O92": [8.78, 5.41, 7.77], "O93": [8.81, 7.41, 9.81], "O94": [6.26, 4.95, 3.9], "O95": [1.96, 7.69, 9.03], "O96": [2.93, 2.95, 2.04], "O97": [4.73, 6.87, 1.54], "O98": [4.23, 11.32, 8.5], "O99": [11.12, 4.16, 2.37], "O100": [0.59, 2.06, 3.55], "O101": [10.52, 3.43, 7.15], "O102": [0.98, 8.34, 6.09], "O103": [6.22, 1.19, 9.64], "O104": [4.39, 12.73, 11.95], "O105": [6.98, 8.09, 11.87], "O106": [1.58, 1.91, 6.97], "O107": [7.24, 7.52, 3.21], "O108": [8.74, 11.14, 3.92], "O109": [4.19, 0.26, 5.72], "Co110": [8.63, 0.11, 5.78]}}, "gap_in_hse06_ev": 5.34, "gap_in_r2scan_ev": 4.25, "levels": [{"charges": "+1/0", "above_valence_edge_in_hse06_ev": 1.69, "below_conduction_edge_in_hse06_ev": 3.66, "above_valence_edge_in_r2scan_ev": 0.36, "notes_on_hse06": ["Here a carrier lies mainly on the film's atoms beyond the defect's first neighbours at charge +1, in a trap that the film has anyway or that the defect made."]}, {"charges": "0/−1", "above_valence_edge_in_hse06_ev": 0.93, "below_conduction_edge_in_hse06_ev": 4.41, "above_valence_edge_in_r2scan_ev": 0.81}, {"charges": "−1/−2", "above_valence_edge_in_hse06_ev": 2.34, "below_conduction_edge_in_hse06_ev": 3.01, "above_valence_edge_in_r2scan_ev": 1.93}, {"charges": "−2/−3", "above_valence_edge_in_hse06_ev": 4.52, "below_conduction_edge_in_hse06_ev": 0.82, "above_valence_edge_in_r2scan_ev": 3.42}, {"charges": "+1/−1", "above_valence_edge_in_hse06_ev": 1.31, "below_conduction_edge_in_hse06_ev": 4.04, "above_valence_edge_in_r2scan_ev": 0.59, "notes_on_hse06": ["Here a carrier lies mainly on the film's atoms beyond the defect's first neighbours at charge +1, in a trap that the film has anyway or that the defect made."]}], "vertical_levels": [{"from_charge": "0", "to_charge": "−1", "above_valence_edge_in_hse06_ev": 2.46, "below_conduction_edge_in_hse06_ev": 2.88}, {"from_charge": "−1", "to_charge": "0", "above_valence_edge_in_hse06_ev": 0.0, "below_conduction_edge_in_hse06_ev": 5.35, "notes_on_hse06": ["Here it lies within the valence band."]}, {"from_charge": "−1", "to_charge": "−2", "above_valence_edge_in_hse06_ev": 3.58, "below_conduction_edge_in_hse06_ev": 1.76}, {"from_charge": "−2", "to_charge": "−1", "above_valence_edge_in_hse06_ev": 1.13, "below_conduction_edge_in_hse06_ev": 4.21}, {"from_charge": "−2", "to_charge": "−3", "above_valence_edge_in_hse06_ev": 5.59, "below_conduction_edge_in_hse06_ev": -0.25, "notes_on_hse06": ["Here it lies within the conduction band."]}, {"from_charge": "−3", "to_charge": "−2", "above_valence_edge_in_hse06_ev": 3.35, "below_conduction_edge_in_hse06_ev": 1.99}], "u_by_charge_in_hse06_ev": {"−1": 1.41, "−2": 2.18}, "states_in_hse06": [{"charge": "+1", "unpaired_electrons": 4, "carriers": "some trapped elsewhere in the film", "lowest_of_the_charges_tried_at_fermi_levels": "below 1.31 eV", "formation_energy_in_r2scan_ev": 8.0, "correction_included_in_hse06_ev": 0.01, "bonds_of_the_added_Co": "O at 1.82, O at 1.83, O at 1.92, O at 1.95 Å", "new_bonds_between_anions": ["O91–O106 at 1.48 Å"], "atoms_with_most_spin": [{"atom": "Co110", "spin": 3.12}, {"atom": "O79", "spin": 0.29, "from_the_added_atom_angstrom": 1.8, "bonds": "Co at 1.82, La at 2.38, La at 2.61, La at 2.95 Å"}, {"atom": "O72", "spin": 0.22, "from_the_added_atom_angstrom": 1.8, "bonds": "Co at 1.83, La at 2.40, La at 2.49, La at 2.58 Å"}, {"atom": "O108", "spin": 0.15, "from_the_added_atom_angstrom": 1.9, "bonds": "Co at 1.95, Hf at 2.20, Hf at 2.23, La at 2.77, La at 2.78 Å"}], "trapped_pairs": [{"what": "two holes, in a new bond", "mainly_on": [{"atom": "O91", "from_the_added_atom_angstrom": 4.8, "bonds": "O at 1.48, Hf at 2.20, La at 2.48, La at 3.03 Å"}, {"atom": "O106", "from_the_added_atom_angstrom": 5.3, "bonds": "O at 1.48, Hf at 2.29, La at 2.50, La at 2.54 Å"}]}], "other_minima": [{"uncorrected_energy_over_this_in_hse06_ev": 0.88, "unpaired_electrons": 4}, {"uncorrected_energy_over_this_in_hse06_ev": 1.21, "unpaired_electrons": 2}, {"uncorrected_energy_over_this_in_hse06_ev": 1.23, "unpaired_electrons": 4, "carriers": "on or beside the defect"}, {"uncorrected_energy_over_this_in_hse06_ev": 1.32, "unpaired_electrons": 4, "carriers": "on or beside the defect"}, {"uncorrected_energy_over_this_in_hse06_ev": 1.33, "unpaired_electrons": 2, "carriers": "on or beside the defect"}, {"uncorrected_energy_over_this_in_hse06_ev": 1.35, "unpaired_electrons": 4, "carriers": "on or beside the defect"}], "unpaired_electrons_tried_in_either_method": [0, 2, 4], "starts": {"HSE06": 8, "r²SCAN": 27}, "largest_force_ev_per_angstrom": 0.029, "relaxed_positions_of_atoms_that_moved_over_0.15_angstrom": {"Hf5": [3.09, 10.9, 7.04], "Hf15": [2.61, 3.78, 7.58], "Hf16": [12.22, 8.9, 8.27], "Hf18": [3.26, 5.2, 1.24], "La20": [11.94, 11.39, 11.25], "La25": [3.09, 8.39, 11.19], "La27": [-0.44, 11.93, 7.55], "La29": [11.3, 2.9, 9.66], "La38": [2.71, 1.68, 4.48], "La39": [11.19, -0.22, 3.41], "O41": [1.76, 3.27, 9.45], "O46": [9.58, 1.64, 2.69], "O51": [1.84, 6.86, 0.84], "O52": [3.64, 5.5, 10.89], "O56": [8.23, 1.34, 7.82], "O61": [1.88, 10.12, 2.84], "O64": [2.97, 3.74, 5.61], "O67": [10.72, 9.4, 4.13], "O72": [10.15, 0.87, 5.38], "O75": [11.23, 2.53, 0.33], "O77": [10.65, 10.09, 7.46], "O78": [1.33, 0.76, 1.16], "O79": [7.52, 10.72, 6.27], "O85": [11.4, 9.32, 10.16], "O88": [1.33, 4.44, 0.71], "O91": [1.54, 11.72, 5.71], "O106": [1.59, 1.01, 6.61], "Co110": [8.45, 0.18, 5.46]}}, {"charge": "0", "unpaired_electrons": 3, "carriers": "on or beside the defect", "formation_energy_in_r2scan_ev": 8.36, "bonds_of_the_added_Co": "O at 1.78, O at 1.78, O at 1.90, O at 1.95, O at 1.96 Å", "atoms_with_most_spin": [{"atom": "Co110", "spin": 2.49}, {"atom": "O79", "spin": 0.22, "from_the_added_atom_angstrom": 1.8, "bonds": "Co at 1.78, La at 2.44, La at 2.73, La at 2.85 Å"}, {"atom": "O72", "spin": 0.2, "from_the_added_atom_angstrom": 1.8, "bonds": "Co at 1.78, La at 2.44, La at 2.58, La at 2.67 Å"}, {"atom": "O40", "spin": 0.18, "from_the_added_atom_angstrom": 2.0, "bonds": "Co at 1.96, Hf at 2.03, La at 2.48, La at 2.51 Å"}], "other_minima": [{"uncorrected_energy_over_this_in_hse06_ev": 0.1, "unpaired_electrons": 5}, {"uncorrected_energy_over_this_in_hse06_ev": 0.34, "unpaired_electrons": 3, "carriers": "some trapped elsewhere in the film"}, {"uncorrected_energy_over_this_in_hse06_ev": 0.36, "unpaired_electrons": 1}, {"uncorrected_energy_over_this_in_hse06_ev": 2.82, "unpaired_electrons": 5, "carriers": "some trapped elsewhere in the film"}], "unpaired_electrons_tried_in_either_method": [1, 3, 5], "starts": {"HSE06": 8, "r²SCAN": 21}, "largest_force_ev_per_angstrom": 0.034, "relaxed_positions_of_atoms_that_moved_over_0.15_angstrom": {"Hf1": [8.26, 0.28, 1.85], "Hf3": [9.46, 3.34, 1.38], "Hf12": [4.6, 2.09, 1.78], "Hf14": [0.76, 2.63, 1.7], "Hf16": [12.25, 8.96, 8.31], "Hf18": [3.11, 5.12, 1.27], "La20": [11.87, 11.37, 11.31], "La23": [6.77, 5.69, 1.25], "La27": [-0.14, 12.02, 7.37], "La29": [11.26, 2.87, 9.69], "La33": [1.48, 5.52, 9.96], "La34": [-1.35, 3.06, 4.63], "La35": [8.8, 9.1, 7.55], "La39": [11.67, -0.39, 3.51], "O46": [9.12, 1.96, 2.95], "O49": [10.25, 11.13, 1.64], "O51": [1.79, 6.84, 0.96], "O55": [6.45, 1.32, 2.38], "O56": [8.35, 1.28, 7.31], "O57": [9.78, 8.08, 1.89], "O67": [10.77, 9.41, 4.2], "O70": [4.99, 3.94, 0.94], "O72": [10.12, 0.82, 5.33], "O75": [11.11, 2.48, 0.39], "O76": [7.87, 4.1, 2.38], "O77": [10.77, 10.17, 7.42], "O79": [7.54, 10.85, 6.38], "O82": [4.61, 6.45, 5.6], "O85": [11.33, 9.34, 10.16], "O88": [1.22, 4.41, 0.71], "O94": [6.23, 4.91, 4.12], "O96": [2.76, 3.01, 2.13], "O100": [0.45, 1.91, 3.6], "O102": [1.08, 8.19, 6.2], "O103": [6.35, 1.11, 9.6], "O106": [1.73, 1.67, 7.06], "O108": [8.53, 11.16, 4.06], "Co110": [8.44, 0.31, 5.62]}}, {"charge": "−1", "unpaired_electrons": 4, "carriers": "on or beside the defect", "lowest_of_the_charges_tried_at_fermi_levels": "above 1.31 eV and below 2.34 eV", "formation_energy_in_r2scan_ev": 9.18, "correction_included_in_hse06_ev": 0.19, "bonds_of_the_added_Co": "O at 1.81, O at 1.82, O at 1.93, O at 1.94 Å", "atoms_with_most_spin": [{"atom": "Co110", "spin": 3.12}, {"atom": "O79", "spin": 0.29, "from_the_added_atom_angstrom": 1.8, "bonds": "Co at 1.81, La at 2.35, La at 2.69, La at 2.98 Å"}, {"atom": "O72", "spin": 0.22, "from_the_added_atom_angstrom": 1.8, "bonds": "Co at 1.82, La at 2.40, La at 2.56, La at 2.57 Å"}, {"atom": "O108", "spin": 0.15, "from_the_added_atom_angstrom": 1.9, "bonds": "Co at 1.94, Hf at 2.19, Hf at 2.21, La at 2.70, La at 3.04 Å"}], "unpaired_electrons_tried_in_either_method": [0, 2, 4], "starts": {"HSE06": 2, "r²SCAN": 18}, "largest_force_ev_per_angstrom": 0.031, "relaxed_positions_of_atoms_that_moved_over_0.15_angstrom": {"Hf12": [4.63, 2.11, 1.8], "Hf16": [12.25, 8.93, 8.26], "Hf18": [3.24, 5.24, 1.28], "La20": [11.91, 11.36, 11.22], "La25": [3.09, 8.38, 11.2], "La33": [1.54, 5.49, 9.97], "La35": [8.75, 9.1, 7.51], "O48": [0.93, 4.85, 7.6], "O51": [1.87, 6.92, 0.94], "O52": [3.64, 5.63, 10.94], "O56": [8.17, 1.39, 7.85], "O57": [9.77, 8.02, 1.84], "O70": [5.1, 3.98, 1.06], "O72": [10.2, 0.89, 5.33], "O77": [10.78, 10.17, 7.44], "O79": [7.6, 10.74, 6.29], "O85": [11.41, 9.3, 10.15], "O88": [1.33, 4.48, 0.74], "O96": [2.83, 3.05, 2.19], "O104": [4.25, 12.84, 11.97], "O106": [1.74, 1.72, 7.0], "Co110": [8.51, 0.2, 5.45]}}, {"charge": "−2", "unpaired_electrons": 3, "carriers": "on or beside the defect", "lowest_of_the_charges_tried_at_fermi_levels": "above 2.34 eV and below 4.52 eV", "formation_energy_in_r2scan_ev": 11.1, "correction_included_in_hse06_ev": 0.52, "bonds_of_the_added_Co": "O at 1.95, O at 1.99, O at 2.00, O at 2.01 Å", "atoms_with_most_spin": [{"atom": "Co110", "spin": 2.7}], "unpaired_electrons_tried_in_either_method": [1, 3], "starts": {"HSE06": 1, "r²SCAN": 17}, "largest_force_ev_per_angstrom": 0.025, "relaxed_positions_of_atoms_that_moved_over_0.15_angstrom": {"Hf12": [4.65, 2.11, 1.8], "Hf16": [12.22, 8.93, 8.27], "Hf18": [3.25, 5.24, 1.28], "La20": [11.93, 11.38, 11.24], "La25": [3.09, 8.38, 11.19], "La33": [1.54, 5.49, 9.95], "La35": [8.62, 9.26, 7.39], "O48": [0.92, 4.83, 7.61], "O51": [1.89, 6.94, 0.97], "O52": [3.64, 5.62, 10.94], "O56": [8.2, 1.35, 7.84], "O57": [9.77, 8.02, 1.82], "O72": [10.35, 0.96, 5.29], "O77": [10.75, 10.16, 7.45], "O79": [7.37, 10.75, 6.26], "O82": [4.84, 6.28, 5.73], "O85": [11.43, 9.3, 10.17], "O88": [1.31, 4.52, 0.73], "O96": [2.85, 3.09, 2.11], "O106": [1.71, 1.74, 6.99], "Co110": [8.53, 0.27, 5.44]}}, {"charge": "−3", "unpaired_electrons": 2, "carriers": "on or beside the defect", "lowest_of_the_charges_tried_at_fermi_levels": "above 4.52 eV", "formation_energy_in_r2scan_ev": 14.53, "correction_included_in_hse06_ev": 1.04, "bonds_of_the_added_Co": "O at 1.98, O at 2.09, O at 2.20, O at 2.23 Å", "atoms_with_most_spin": [{"atom": "Co110", "spin": 1.97}], "other_minima": [{"uncorrected_energy_over_this_in_hse06_ev": 0.46, "unpaired_electrons": 4, "carriers": "some trapped elsewhere in the film"}], "unpaired_electrons_tried_in_either_method": [0, 2, 4], "starts": {"HSE06": 2, "r²SCAN": 18}, "largest_force_ev_per_angstrom": 0.056, "relaxed_positions_of_atoms_that_moved_over_0.15_angstrom": {"Hf11": [6.81, 7.71, 9.7], "Hf12": [4.66, 2.14, 1.79], "Hf16": [12.21, 8.93, 8.27], "Hf18": [3.26, 5.28, 1.28], "La20": [11.95, 11.38, 11.25], "La22": [6.06, 11.26, 4.27], "La25": [3.1, 8.38, 11.17], "La32": [2.56, 8.34, 4.08], "La33": [1.52, 5.49, 9.94], "La34": [-1.41, 3.05, 4.51], "La35": [8.56, 9.47, 7.29], "La39": [11.28, -0.21, 3.43], "O40": [6.8, 1.55, 5.26], "O42": [10.92, 7.46, 7.46], "O48": [0.9, 4.81, 7.6], "O51": [1.92, 7.0, 1.04], "O53": [6.7, 7.49, 7.67], "O56": [8.19, 1.32, 7.86], "O57": [9.77, 8.03, 1.8], "O61": [1.86, 10.05, 2.62], "O68": [7.52, 9.65, 9.41], "O77": [10.76, 10.15, 7.46], "O78": [1.3, 0.78, 1.12], "O79": [7.14, 10.81, 6.28], "O82": [4.9, 6.25, 5.78], "O85": [11.47, 9.29, 10.19], "O86": [3.18, 5.84, 3.31], "O88": [1.3, 4.58, 0.72], "O96": [2.87, 3.15, 2.04], "O105": [6.97, 8.25, 11.75], "O108": [8.79, 11.11, 3.76], "Co110": [8.55, 0.45, 5.56]}}]}